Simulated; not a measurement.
{"formula": "KCuScSe3", "space_group": "P2_1/m", "property": "plasma frequency and Fermi velocity", "method": {"name": "r²SCAN+rVV10", "program": "The DFT code and BoltzTraP2 26.3.1", "known_error": "In our tests on 28 metals, its plasma frequencies missed the measured ones by 13% in the median and were mostly too high, most of all in the magnets Fe and FeSn, at 1.7 and 2.6 times the measured."}, "notes": ["BoltzTraP2 interpolated the bands from 511 irreducible k-points. The sums over the Fermi surface are at 300 K, without spin–orbit coupling. The plasma frequency is Drude's, unscreened. All electrons are taken to have one mean free path λ, which isn't calculated. Correlations that make electrons heavier are left out."], "structure": {"cell": {"a": 8.833, "b": 3.838, "c": 9.4, "beta": 111.71}, "sites": [["K", "2e", 0.2122, 0.25, 0.2414], ["Cu", "2e", 0.0817, 0.25, 0.598], ["Sc", "2e", 0.6751, 0.25, 0.1433], ["Se", "2e", 0.1143, 0.25, 0.8622], ["Se", "2e", 0.5324, 0.25, 0.8377], ["Se", "2e", 0.7877, 0.25, 0.4628]], "relaxed_in": "r²SCAN+rVV10", "starting_structure": "a calculated one from the Alexandria database"}, "values": {"plasma_frequency_eV": 1.95, "rms_fermi_velocity_1e5_m_per_s": 2.78, "resistivity_times_mean_free_path_1e-16_ohm_m2": 40.8, "lowest_plasma_frequency_eV": 0.29, "highest_plasma_frequency_eV": 2.78, "resistivity_times_mean_free_path_along_best_axis_1e-16_ohm_m2": 20.9, "resistivity_times_mean_free_path_along_worst_axis_1e-16_ohm_m2": null}, "ground_state": {"method": "r²SCAN+rVV10", "program": "dft", "energy_above_hull_meV_per_atom": 30, "magnetic_order": "none"}, "notes_on_the_results": {"notes": ["The plasma frequency is 2.78 eV along b, 1.88 along [101] and 0.29 at 5° from [10−1], with a root mean square of 1.95. On their own k-mesh, these sums have 0.46 states per eV and atom at the Fermi level.", "The resistivity times λ is 20.9 × 10⁻¹⁶ Ω m² along b, 40.4 along [101] and 1300 at 4° from [10−1], with a harmonic mean of 40.8. A product of over 999 isn't given as a value, since it is only rough, and the k-mesh's noise can make it far too low."]}, "run_times": {"this_property": ["r²SCAN+rVV10 single point with band energies, 5 runs (12 atoms, 150 k-points): from 15 s (bands at 72 k-points) to 78 s (bands at 511 k-points) on 16 vCPUs (Intel Xeon), summing to 4.2 min.", "BoltzTraP2, band interpolation and Boltzmann transport, 3 runs (12 atoms): from 2 s (7 bands, 72 irreducible k-points) to 2 s (7 bands, 511 irreducible k-points) on 4 vCPUs (AMD EPYC), summing to 6 s.", "Together these used 68 vCPU-minutes."]}}